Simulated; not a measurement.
{"formula": "C15H13FN2S", "space_group": "P-1", "property": "refractive index and optical absorption", "method": {"name": "r²SCAN+rVV10 by independent particles, moved to HSE06's gap, without excitons, local fields, phonons or spin–orbit coupling", "program": "dft", "known_error": "In our tests on three crystals of molecules or rare-gas atoms the refractive index was 6 to 9% too high, partly because their relaxed cells are denser than the measured ones."}, "notes": ["Local fields, which are strong in a molecule or a molecular ion, would lower the index most along its bonds, and can halve the birefringence.", "The onsets rest on HSE06's gap, which is too narrow in such crystals, and leave out excitons, which lower a real edge and so take back much of that error, or reverse it. In our two tests, that gap lay 0.3 and 0.4 eV above the measured edge of absorption.", "Coordinates of k are in the reciprocal axes of the conventional cell.", "The remaining notes are on the crystal's structure and ground state.", "In a crystal of molecules, the gap in r²SCAN+rVV10 was typically 35 to 45% narrower than by G₀W₀ in our tests."], "caution": "The crystal's structure or ground state is in some doubt; see the notes after the results.", "values": {"refractive_index_at_long_wavelengths": 1.86, "electronic_permittivity": 3.47, "refractive_index_at_589_nm": 1.94, "refractive_index_at_589_nm_by_polarisation": {"at 46° from c": 1.6, "at 27° from b": 1.97, "at 35° from a": 2.19}, "birefringence_at_long_wavelengths": 0.49, "birefringence_at_589_nm": 0.589, "abbe_number": 15, "onset_of_direct_absorption_at_1_per_μm_eV": 3.64, "onset_above_band_gap_eV": 0.04, "onset_of_direct_absorption_at_10_per_μm_eV": 3.77, "direct_absorption_at_589_nm_per_μm": 0, "efficiency_of_an_ideal_solar_cell_0.5_μm_thick_by_direct_absorption_percent": 0.8}, "structure": {"cell": {"a": 8.081, "b": 8.894, "c": 9.632, "alpha": 111.24, "beta": 103.06, "gamma": 95.91}, "sites": [["C", "2i", 0.0016, 0.1363, 0.1991], ["C", "2i", 0.0445, 0.7366, 0.9845], ["C", "2i", 0.064, 0.7528, 0.3929], ["C", "2i", 0.0805, 0.6052, 0.4068], ["C", "2i", 0.1112, 0.8366, 0.9156], ["C", "2i", 0.128, 0.3323, 0.0605], ["C", "2i", 0.1792, 0.2031, 0.2426], ["C", "2i", 0.1956, 0.8917, 0.4659], ["C", "2i", 0.236, 0.5967, 0.4987], ["C", "2i", 0.2997, 0.9139, 0.9686], ["C", "2i", 0.3505, 0.8801, 0.5555], ["C", "2i", 0.3731, 0.7334, 0.5729], ["C", "2i", 0.4174, 0.3505, 0.236], ["C", "2i", 0.4572, 0.2722, 0.3376], ["C", "2i", 0.4831, 0.3329, 0.7469], ["H", "2i", -0.0259, 0.4995, 0.3456], ["H", "2i", 0.0427, 0.9417, 0.7469], ["H", "2i", 0.1303, 0.7167, 0.0775], ["H", "2i", 0.1867, 0.4062, 0.0096], ["H", "2i", 0.1804, 1.0045, 0.4502], ["H", "2i", 0.2523, 0.4817, 0.5096], ["H", "2i", 0.3194, 1.029, 0.9524], ["H", "2i", 0.3565, 0.9395, 0.091], ["H", "2i", 0.3714, 0.8329, 0.9013], ["H", "2i", 0.3799, 0.6704, 0.2399], ["H", "2i", 0.4333, 0.2694, 0.8115], ["H", "2i", 0.4097, 0.2758, 0.6247], ["H", "2i", 0.4577, 0.9854, 0.6113], ["N", "2i", 0.2376, 0.3024, 0.1731], ["N", "2i", 0.3115, 0.1836, 0.3414], ["S", "2i", 0.4552, 0.5437, 0.8345], ["F", "2i", 0.0869, 0.2385, 0.697]], "relaxed_in": "r²SCAN+rVV10", "starting_structure": "a measured one from the Crystallography Open Database"}, "ground_state": {"method": "r²SCAN+rVV10", "program": "dft", "energy_above_hull_meV_per_atom": 220, "magnetic_order": "none"}, "notes_on_the_results": {"notes": ["Every transition is moved up by 0.71 eV, which makes the least direct gap 3.60 eV, as in HSE06. That is also its band gap.", "The transition across r²SCAN+rVV10's least direct gap, at the zone-boundary point k = (0.5, 0.5, −0.5), is forbidden or nearly so: its Kane energy 2|p|²/m is under 0.01 eV. The first transition at that point whose mean Kane energy is 1 eV or more lies 0.34 eV higher.", "Some polarisation reaches 1 per μm at 3.63 eV, and at 4.35 eV all of them do, a spread of 0.72 eV. The first polarisation lies at 40° from a and the last at 54° from c, 88° apart.", "Up to 11 eV, the mean ε₂, smoothed by 0.1 eV, has peaks of 2.5 at 4.0 eV, 4.5 at 5.1 eV and 3.1 at 6.1 eV.", "The remaining notes are on the crystal's structure and ground state.", "Its volume ends 9% smaller and its cell's a ends 7% shorter than in the measured structure from which it began. The calculation leaves out thermal and zero-point expansion."]}, "run_times": {"this_property": ["HSE06 single point with band energies (64 atoms, 18 k-points, bands at 6 k-points): 39 s on 32 vCPUs (Intel Xeon).", "r²SCAN+rVV10 single point with independent-particle optics (64 atoms, 36 k-points, 247 bands, k·p interpolation between the k-points): 73 s on 16 vCPUs (Intel Xeon).", "r²SCAN+rVV10 single point with independent-particle optics (64 atoms, 36 k-points, 1 k-point for the optics, 89 empty bands): 48 s on 16 vCPUs (Intel Xeon).", "Together these used 53 vCPU-minutes."]}}